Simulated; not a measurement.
{"formula": "CrTiF6", "space_group": "I4/mmm", "property": "refractive index and optical absorption", "method": {"name": "r²SCAN+U by independent particles, moved to HSE06's gap, without excitons, local fields, phonons or spin–orbit coupling", "program": "dft", "known_error": "We have no test on magnets, and in our tests on 54 other crystals with direct gaps over 1.2 eV, it missed the refractive index measured below the gap by 3% on average."}, "notes": ["HSE06 can hold up moments and open a false gap in a compound that is really a metal, as many with one d electron or a mixed valence are.", "The onsets share the error of HSE06's gap. In our tests on 44 magnetic insulators of 3d metals, HSE06 missed the measured gap, mostly an edge of absorption, by 0.7 eV on average, and was usually too wide.", "The remaining notes are on the crystal's structure and ground state.", "In our tests on five chlorides and bromides, the gap in r²SCAN with a U was up to 1.5 eV too narrow. We have tested no fluoride, whose gap may be several eV too narrow.", "r²SCAN+U can choose the wrong magnetic order, or give one to a crystal that really has none.", "With a U, an order of the d orbitals can distort a crystal far more than it really does."], "caution": "Some of these results are doubtful; see the notes after them.", "structure": {"cell": {"a": 5.491, "c": 8.235}, "sites": [["Cr", "2a", 0, 0, 0], ["Ti", "2b", 0, 0, 0.5], ["F", "4e", 0, 0, 0.2755], ["F", "8h", 0.2563, 0.2563, 0]], "relaxed_in": "r²SCAN+U (U = 1 eV on Cr and 1.4 eV on Ti)", "starting_structure": "a guess, made by putting other elements into another crystal's structure, and relaxing or resizing it with learned potentials"}, "values": {"refractive_index_at_long_wavelengths": 1.64, "electronic_permittivity": 2.68, "refractive_index_at_589_nm": 1.72, "refractive_index_at_589_nm_by_polarisation": {"across c": 1.71, "along c": 1.73}, "birefringence_at_long_wavelengths": 0.051, "birefringence_at_589_nm": 0.013, "abbe_number": null, "onset_of_direct_absorption_at_1_per_μm_eV": 2.73, "onset_above_band_gap_eV": 0.98, "onset_of_direct_absorption_at_10_per_μm_eV": 3.23, "direct_absorption_at_589_nm_per_μm": 0.39, "efficiency_of_an_ideal_solar_cell_0.5_μm_thick_by_direct_absorption_percent": 7.9}, "ground_state": {"method": "r²SCAN+U", "program": "dft", "energy_above_hull_meV_per_atom": 78, "magnetic_order": "antiferromagnetic"}, "notes_on_the_results": {"notes": ["Every transition is moved up by 1.29 eV, which makes the least direct gap 1.78 eV, as in HSE06. The band gap in HSE06 is 1.74 eV, and without phonons nothing is absorbed between the two.", "The transition across r²SCAN+U's least direct gap is forbidden or nearly so: its Kane energy 2|p|²/m is under 0.01 eV. The first transition at that point whose mean Kane energy is 1 eV or more lies 2.72 eV higher.", "Direct absorption that is under 1 per μm, but can still matter in a thick piece, begins at the least direct gap of 1.78 eV.", "Some polarisation reaches 1 per μm at 2.00 eV, but from 2.09 to 2.70 eV none does, and only at 2.74 eV do they all. By axis, it is first reached at 2.73 eV across c and 2.00 eV along c. In between, the strongest absorption falls back to 0.00 per μm, at 2.58 eV.", "Up to 9 eV, the mean ε₂, smoothed by 0.1 eV, has peaks of 4.2 at 3.3 eV, 2.0 at 3.8 eV, 1.5 at 4.6 eV and 4.5 at 7.5 eV.", "Light of 589 nm lies above the direct gap, so the index there is the real part of a complex one, which we haven't tested and which can change fast with the wavelength. The mean index rises by 0.1074 from 656 to 486 nm, for an Abbe number of 6.7, which doesn't count, since the crystal absorbs at or near those wavelengths.", "Sunlight (AM1.5G) offers 21.3 mA/cm² above the band gap of 1.74 eV, of which a film 500 nm thick on a mirror, with no reflection at its front, absorbs 6.1. With only the radiative loss of a perfect absorber with that gap, a film's efficiency would be 7.9%. That is as uncertain as the absorption near the edge.", "The shift exceeds the gap that it corrects, so the strength of the absorption near the edge is uncertain. Where that absorption is strong, the index is uncertain too, even at long wavelengths. In a magnet one shift for all transitions is crude, and those within an ion's own shell, which colour many such crystals, are missing.", "The order of its spins splits polarisations that the given structure makes alike, so the spread of the onsets is unsure, and the birefringence may owe something to that order.", "A weaker band lies below the main absorption, and the onset at 1 per μm may be either's.", "The remaining notes are on the crystal's structure and ground state.", "The crystal's relaxation began in space group Fm-3m with 8 atoms in the primitive cell, and didn't keep that symmetry.", "The crystal lies 78 meV per atom above another structure of this formula, one from our own calculations in space group P-1."]}, "run_times": {"this_property": ["HSE06 single point (16 atoms, 32 k-points, spin-polarised): 19 s on 16 vCPUs (AMD EPYC).", "r²SCAN+U single point with independent-particle optics (16 atoms, 216 k-points, 140 bands, k·p interpolation between the k-points, spin-polarised): 77 s on 16 vCPUs (AMD EPYC).", "r²SCAN+U single point with independent-particle optics (16 atoms, 216 k-points, 1 k-point for the optics, 40 empty bands, spin-polarised): 53 s on 16 vCPUs (AMD EPYC).", "Together these used 40 vCPU-minutes."]}}